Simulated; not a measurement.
{"formula": "Ba3Sb2O", "space_group": "Pbam", "property": "infrared spectrum", "method": {"name": "r²SCAN+rVV10, from the harmonic vibrations at Γ and the Born charges, with the response to a field in r²SCAN", "program": "dft", "known_error": "In our tests of r²SCAN on 200 measured infrared and Raman lines of 41 crystals, half of the frequencies were within 1.6% and nine in ten within 7%, soft ones worst, but no intensity was compared with a measurement."}, "notes": ["By symmetry, the optical modes are 12Ag + 12B1g + 6B2g + 6B3g, seen in Raman spectra alone; 5B1u + 11B2u + 11B3u, seen in infrared spectra alone; and 6Au, seen in neither.", "Only a few kinds of bond are examined in naming a mode's motion, so it may also stretch others.", "The lines are at their harmonic, transverse frequencies. Stability away from Γ wasn't calculated. Intensities are areas, averaged over directions and for a mole of the formula as it's written. A relative one has the largest as 100, and is null where symmetry forbids the line. Brackets give the direction of the field that is absorbed. Only the main shares of the kinetic energy are given.", "The values leave out spin–orbit coupling.", "The remaining notes are on the crystal's structure and ground state.", "Without spin–orbit coupling, a narrow gap in r²SCAN+rVV10 of a compound of Sb, Te, Hg or Tl can be too wide as well as too narrow."], "caution": "Some of these results are doubtful; see the notes after them.", "values": {"infrared_active_lines": 27, "strongest_line_cm-1": 256, "its_intensity_km_per_mol": 678, "total_intensity_km_per_mol": 2409, "highest_polar_longitudinal_frequency_cm-1": 296, "lines": [{"frequency_cm-1": 36, "symmetry": "B2u (∥ b)", "relative_intensity": 0, "raman_active": false, "kinetic_energy": "Ba 62%, Sb 33%"}, {"frequency_cm-1": 39, "symmetry": "Ag", "relative_intensity": null, "raman_active": true, "kinetic_energy": "Ba 57%, Sb 42%"}, {"frequency_cm-1": 42, "symmetry": "Ag", "relative_intensity": null, "raman_active": true, "kinetic_energy": "Ba 66%, Sb 32%"}, {"frequency_cm-1": 42, "symmetry": "B3u (∥ a)", "relative_intensity": 0, "raman_active": false, "kinetic_energy": "Ba 59%, Sb 35%"}, {"frequency_cm-1": 42, "symmetry": "Au", "relative_intensity": null, "raman_active": false, "kinetic_energy": "Ba 56%, Sb 43%"}, {"frequency_cm-1": 50, "symmetry": "B1g", "relative_intensity": null, "raman_active": true, "kinetic_energy": "Ba 92%"}, {"frequency_cm-1": 52, "symmetry": "Au", "relative_intensity": null, "raman_active": false, "kinetic_energy": "Sb 64%, Ba 36%"}, {"frequency_cm-1": 53, "symmetry": "B3g", "relative_intensity": null, "raman_active": true, "kinetic_energy": "Ba 74%, Sb 23%"}, {"frequency_cm-1": 53, "symmetry": "B3u (∥ a)", "relative_intensity": 0, "raman_active": false, "kinetic_energy": "Ba 60%, Sb 40%"}, {"frequency_cm-1": 54, "symmetry": "B2u (∥ b)", "relative_intensity": 0, "raman_active": false, "kinetic_energy": "Ba 55%, Sb 45%"}, {"frequency_cm-1": 56, "symmetry": "B2g", "relative_intensity": null, "raman_active": true, "kinetic_energy": "Ba 85%"}, {"frequency_cm-1": 60, "symmetry": "B2g", "relative_intensity": null, "raman_active": true, "kinetic_energy": "Sb 70%, Ba 30%"}, {"frequency_cm-1": 63, "symmetry": "B1u (∥ c)", "relative_intensity": 0, "raman_active": false, "kinetic_energy": "Sb 64%, Ba 36%"}, {"frequency_cm-1": 63, "symmetry": "B1g", "relative_intensity": null, "raman_active": true, "kinetic_energy": "Ba 82%"}, {"frequency_cm-1": 64, "symmetry": "B3g", "relative_intensity": null, "raman_active": true, "kinetic_energy": "Sb 70%, Ba 30%"}, {"frequency_cm-1": 66, "symmetry": "Ag", "relative_intensity": null, "raman_active": true, "kinetic_energy": "Ba 90%"}, {"frequency_cm-1": 68, "symmetry": "B2u (∥ b)", "relative_intensity": 0, "raman_active": false, "kinetic_energy": "Ba 69%, Sb 30%"}, {"frequency_cm-1": 69, "symmetry": "B3u (∥ a)", "relative_intensity": 0, "raman_active": false, "kinetic_energy": "Ba 72%, Sb 28%"}, {"frequency_cm-1": 69, "symmetry": "B1g", "relative_intensity": null, "raman_active": true, "kinetic_energy": "Ba 56%, Sb 43%"}, {"frequency_cm-1": 70, "symmetry": "B2g", "relative_intensity": null, "raman_active": true, "kinetic_energy": "Sb 88%"}, {"frequency_cm-1": 70, "symmetry": "B3g", "relative_intensity": null, "raman_active": true, "kinetic_energy": "Sb 74%, Ba 25%"}, {"frequency_cm-1": 74, "symmetry": "B3u (∥ a)", "relative_intensity": 0, "raman_active": false, "kinetic_energy": "Ba 55%, Sb 45%"}, {"frequency_cm-1": 77, "symmetry": "B1u (∥ c)", "relative_intensity": 10, "raman_active": false, "kinetic_energy": "Ba 57%, Sb 41%"}, {"frequency_cm-1": 77, "symmetry": "Au", "relative_intensity": null, "raman_active": false, "kinetic_energy": "Ba 72%, Sb 26%"}, {"frequency_cm-1": 77, "symmetry": "Ag", "relative_intensity": null, "raman_active": true, "kinetic_energy": "Ba 59%, Sb 41%"}, {"frequency_cm-1": 79, "symmetry": "B1g", "relative_intensity": null, "raman_active": true, "kinetic_energy": "Sb 76%, Ba 24%"}, {"frequency_cm-1": 80, "symmetry": "B2u (∥ b)", "relative_intensity": 11, "raman_active": false, "kinetic_energy": "Ba 51%, Sb 49%"}, {"frequency_cm-1": 83, "symmetry": "Ag", "relative_intensity": null, "raman_active": true, "kinetic_energy": "Ba 58%, Sb 40%"}, {"frequency_cm-1": 84, "symmetry": "B1g", "relative_intensity": null, "raman_active": true, "kinetic_energy": "Ba 63%, Sb 36%"}, {"frequency_cm-1": 86, "symmetry": "B1g", "relative_intensity": null, "raman_active": true, "kinetic_energy": "Ba 74%, Sb 25%"}, {"frequency_cm-1": 87, "symmetry": "B2u (∥ b)", "relative_intensity": 0, "raman_active": false, "kinetic_energy": "Sb 53%, Ba 47%"}, {"frequency_cm-1": 88, "symmetry": "B3u (∥ a)", "relative_intensity": 9, "raman_active": false, "kinetic_energy": "Sb 55%, Ba 44%"}, {"frequency_cm-1": 89, "symmetry": "B3g", "relative_intensity": null, "raman_active": true, "kinetic_energy": "Ba 72%, Sb 27%"}, {"frequency_cm-1": 90, "symmetry": "B3u (∥ a)", "relative_intensity": 8, "raman_active": false, "kinetic_energy": "Sb 51%, Ba 48%"}, {"frequency_cm-1": 91, "symmetry": "B1u (∥ c)", "relative_intensity": 0, "raman_active": false, "kinetic_energy": "Ba 63%, Sb 37%"}, {"frequency_cm-1": 93, "symmetry": "B2g", "relative_intensity": null, "raman_active": true, "kinetic_energy": "Ba 76%, Sb 24%"}, {"frequency_cm-1": 93, "symmetry": "B2u (∥ b)", "relative_intensity": 4, "raman_active": false, "kinetic_energy": "Sb 71%, Ba 28%"}, {"frequency_cm-1": 95, "symmetry": "Au", "relative_intensity": null, "raman_active": false, "kinetic_energy": "Ba 62%, Sb 37%"}, {"frequency_cm-1": 96, "symmetry": "B2g", "relative_intensity": null, "raman_active": true, "kinetic_energy": "Ba 94%"}, {"frequency_cm-1": 98, "symmetry": "B3g", "relative_intensity": null, "raman_active": true, "kinetic_energy": "Ba 94%"}, {"frequency_cm-1": 99, "symmetry": "B3u (∥ a)", "relative_intensity": 3, "raman_active": false, "kinetic_energy": "Sb 58%, Ba 42%"}, {"frequency_cm-1": 101, "symmetry": "Au", "relative_intensity": null, "raman_active": false, "kinetic_energy": "Ba 70%, Sb 29%"}, {"frequency_cm-1": 105, "symmetry": "B1g", "relative_intensity": null, "raman_active": true, "kinetic_energy": "Ba 90%"}, {"frequency_cm-1": 105, "symmetry": "B2u (∥ b)", "relative_intensity": 2, "raman_active": false, "kinetic_energy": "Ba 60%, Sb 40%"}, {"frequency_cm-1": 105, "symmetry": "Ag", "relative_intensity": null, "raman_active": true, "kinetic_energy": "Ba 82%, Sb 17%"}, {"frequency_cm-1": 107, "symmetry": "B1u (∥ c)", "relative_intensity": 12, "raman_active": false, "kinetic_energy": "Ba 79%, Sb 21%"}, {"frequency_cm-1": 108, "symmetry": "B3u (∥ a)", "relative_intensity": 7, "raman_active": false, "kinetic_energy": "Ba 63%, Sb 36%"}, {"frequency_cm-1": 112, "symmetry": "B2u (∥ b)", "relative_intensity": 6, "raman_active": false, "kinetic_energy": "Ba 70%, Sb 30%"}, {"frequency_cm-1": 115, "symmetry": "Ag", "relative_intensity": null, "raman_active": true, "kinetic_energy": "Ba 84%, Sb 16%"}, {"frequency_cm-1": 122, "symmetry": "B2u (∥ b)", "relative_intensity": 3, "raman_active": false, "kinetic_energy": "Ba 87%"}, {"frequency_cm-1": 122, "symmetry": "Ag", "relative_intensity": null, "raman_active": true, "kinetic_energy": "Ba 95%"}, {"frequency_cm-1": 124, "symmetry": "B1g", "relative_intensity": null, "raman_active": true, "kinetic_energy": "Ba 95%"}, {"frequency_cm-1": 130, "symmetry": "B3u (∥ a)", "relative_intensity": 4, "raman_active": false, "kinetic_energy": "Ba 86%"}, {"frequency_cm-1": 171, "symmetry": "Ag", "relative_intensity": null, "raman_active": true, "kinetic_energy": "Sb 98%"}, {"frequency_cm-1": 172, "symmetry": "B1g", "relative_intensity": null, "raman_active": true, "kinetic_energy": "Sb 97%"}, {"frequency_cm-1": 178, "symmetry": "Ag", "relative_intensity": null, "raman_active": true, "kinetic_energy": "Sb 97%"}, {"frequency_cm-1": 179, "symmetry": "B1g", "relative_intensity": null, "raman_active": true, "kinetic_energy": "Sb 95%"}, {"frequency_cm-1": 221, "symmetry": "B2g", "relative_intensity": null, "raman_active": true, "kinetic_energy": "O 96%", "motion": "stretches Ba–O"}, {"frequency_cm-1": 222, "symmetry": "Au", "relative_intensity": null, "raman_active": false, "kinetic_energy": "O 96%", "motion": "stretches Ba–O"}, {"frequency_cm-1": 222, "symmetry": "B1u (∥ c)", "relative_intensity": 98, "raman_active": false, "kinetic_energy": "O 96%", "motion": "stretches Ba–O"}, {"frequency_cm-1": 222, "symmetry": "B3g", "relative_intensity": null, "raman_active": true, "kinetic_energy": "O 96%", "motion": "stretches Ba–O"}, {"frequency_cm-1": 256, "symmetry": "B3u (∥ a)", "relative_intensity": 100, "raman_active": false, "kinetic_energy": "O 96%", "motion": "stretches Ba–O"}, {"frequency_cm-1": 259, "symmetry": "B2u (∥ b)", "relative_intensity": 70, "raman_active": false, "kinetic_energy": "O 97%", "motion": "stretches Ba–O"}, {"frequency_cm-1": 260, "symmetry": "Ag", "relative_intensity": null, "raman_active": true, "kinetic_energy": "O 96%", "motion": "stretches Ba–O"}, {"frequency_cm-1": 265, "symmetry": "Ag", "relative_intensity": null, "raman_active": true, "kinetic_energy": "O 95%", "motion": "stretches Ba–O"}, {"frequency_cm-1": 278, "symmetry": "B2u (∥ b)", "relative_intensity": 5, "raman_active": false, "kinetic_energy": "O 91%", "motion": "stretches Ba–O"}, {"frequency_cm-1": 283, "symmetry": "B3u (∥ a)", "relative_intensity": 1, "raman_active": false, "kinetic_energy": "O 92%", "motion": "stretches Ba–O"}, {"frequency_cm-1": 304, "symmetry": "B1g", "relative_intensity": null, "raman_active": true, "kinetic_energy": "O 91%", "motion": "stretches Ba–O"}, {"frequency_cm-1": 311, "symmetry": "B1g", "relative_intensity": null, "raman_active": true, "kinetic_energy": "O 92%", "motion": "stretches Ba–O"}]}, "structure": {"cell": {"a": 12.45, "b": 12.689, "c": 5.087}, "sites": [["Ba", "4g", 0.0289, 0.1734, 0], ["Ba", "4g", 0.1812, 0.5157, 0], ["Ba", "4h", 0.2445, 0.7391, 0.5], ["Sb", "4h", 0.0121, 0.3879, 0.5], ["Sb", "4h", 0.1121, 0.9785, 0.5], ["O", "4g", 0.2299, 0.1942, 0]], "relaxed_in": "r²SCAN+rVV10", "starting_structure": "a measured one from the Crystallography Open Database"}, "ground_state": {"method": "r²SCAN+rVV10", "program": "dft", "energy_above_hull_meV_per_atom": 0, "magnetic_order": "none"}, "notes_on_the_results": {"notes": ["The second strongest line, at 222 cm⁻¹, is 98% as strong as the strongest, so a small error could make them change places.", "The Born charges, as means over directions and each element's atoms, are 2.57 for Ba, −2.34 for Sb and −3.05 for O. A line's dipole needn't follow from the mean Born charges, since their principal values run from 1.75 to 3.27 for Ba."]}, "run_times": {"this_property": ["r²SCAN+rVV10 finite-difference Γ-point phonons with their ground state (24 atoms, 72 k-points): 8.4 min on 16 vCPUs (AMD EPYC).", "r²SCAN DFPT permittivity and Born charges with their ground state (24 atoms, 72 k-points, further k-points of its own for the field's response): 3.9 min on 16 vCPUs (AMD EPYC).", "Together these used 3.3 vCPU-hours."]}}